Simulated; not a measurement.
{"formula": "K2La(NO3)5·2H2O", "space_group": "Fdd2", "property": "lattice thermal conductivity", "of": {"temperature_K": 300}, "method": {"name": "the phonons' Boltzmann equation with three-phonon, four-phonon and isotope scattering, and wave-like tunnelling between branches, on forces from r²SCAN", "program": "The DFT code, phono3py 4.13 and FourPhonon 1.3, with our own scripts for the force constants", "known_error": "In our tests near 300 K, some in PBEsol, crystals that were too anharmonic for this method or had imaginary modes came out at 0.3 to 4 times the measured value."}, "notes": ["The crystal is taken as perfectly ordered, and any mixing of its elements on one kind of site, as in a solid solution, would usually lower the conductivity, and greatly if their masses differ widely.", "An element's sites are numbered in the order in which the structure lists them.", "Wavevectors q are in the reciprocal axes of the conventional cell.", "The remaining notes are on the crystal's structure and ground state.", "The gap in r²SCAN is typically 20 to 30% too narrow, by our tests."], "caution": "Some of these results are doubtful; see the notes after them.", "values": {"conductivity_W_per_m_K": null}, "structure": {"cell": {"a": 11.292, "b": 21.328, "c": 12.326}, "sites": [["K", "16b", 0.057, 0.1022, 0], ["La", "8a", 0, 0, 0.5161], ["N", "8a", 0, 0, 0.7704], ["N", "16b", 0.0131, 0.2403, 0.3268], ["N", "16b", 0.0582, 0.0748, 0.3065], ["H", "16b", 0.0335, 0.3527, 0.9742], ["H", "16b", 0.067, 0.1418, 0.556], ["O", "8a", 0, 0, 0.8704], ["O", "16b", 0.0101, 0.3761, 0.0386], ["O", "16b", 0.0264, 0.2111, 0.7801], ["O", "16b", 0.0417, 0.4546, 0.2173], ["O", "16b", 0.0468, 0.4386, 0.8353], ["O", "16b", 0.0634, 0.2996, 0.858], ["O", "16b", 0.078, 0.1026, 0.221], ["O", "16b", 0.1093, 0.3089, 0.6191], ["O", "16b", 0.119, 0.2321, 0.3412]], "relaxed_in": "r²SCAN", "starting_structure": "a calculated one from the Materials Project"}, "ground_state": {"method": "r²SCAN", "program": "dft", "energy_above_hull_meV_per_atom": 0, "magnetic_order": "none"}, "notes_on_the_results": {"notes": ["The conductivity isn't settled, since the calculation gives its phonons a mean width of 28.5% of their frequencies, counting none as over 100%, which is too wide for the method, whose limit is 8%. That width may be the method's error, since the crystal has stiff bonds, with phonons up to 3598 cm⁻¹, and where such bonds swing, as in a molecular ion, this method can overstate four-phonon scattering. Without four-phonon scattering, whose calculated rates are unsure once they are so high, the mean width would be 5.8%. The fitted force constants give no imaginary phonon.", "The solution itself came to 0.74 W/(m K), as a mean over directions. That and the figures below may be far off, and count as no values. In our tests, crystals that were too anharmonic mostly came out at 0.4 to 0.9 times their measured conductivities, but CuI at 4 times. The force constants were fitted to the forces in 70 randomly displaced supercells, with Born charges found by perturbation theory with r²SCAN.", "By direction, the solution came to 0.81 W/(m K) along a, 0.68 along b and 0.72 along c.", "The heat capacity is 1.96 MJ/(m³ K). In displacements as large as classical thermal motion's, the cubic forces are 15% of the harmonic ones. The strongest bonds set that figure, which says little of a loosely held atom. Over all the modes, most of which carry little heat, the phonons' widths are on average 28.5% of their frequencies, and would be 5.8% without four-phonon scattering. Four-phonon collisions make 52% of the scattering of those that carry the heat.", "Half of the heat is carried by phonons below 21 cm⁻¹, and nine tenths below 81, in a spectrum that reaches 3598 and whose widest gap runs from 1683 to 3552. Half is carried by free paths of over 5.5 nm, in modes that hold 0.18% of the heat capacity. Half is carried by phonons that are faster than 1.8 km/s, and half by those that live longer than 2.9 ps. These medians follow whichever modes still carry the heat, so more scattering can raise them.", "By frequency, in steps of 20 cm⁻¹ from zero, the shares of the heat are 29, 55, 3, 3, 2, 1, 1, 1, 0 and 0%, with 5% above 200. By branch, counted from the lowest at each wavevector, the first 6 carry 24, 31, 29, 2, 1 and 0%, and the other 168 together 14%.", "These are the 8 modes with the largest shares of the heat on this mesh of 180 wavevectors, each with its number of equivalent wavevectors, its frequency, speed and lifetime, and their joint share: branch 3 at q = (0, 1/3, 0), ×2, 20 cm⁻¹, 3.7 km/s, 9.8 ps, 13.0%; branch 3 at q = (1/5, 0, 0), ×2, 22 cm⁻¹, 3.4 km/s, 4.0 ps, 5.5%; branch 2 at q = (1/5, 1/3, 0), ×4, 15 cm⁻¹, 1.9 km/s, 6.7 ps, 4.8%; branch 2 at q = (0, 1/3, 0), ×2, 11 cm⁻¹, 2.1 km/s, 10 ps, 4.6%; branch 3 at q = (1/5, 1/3, 0), ×4, 29 cm⁻¹, 3.2 km/s, 1.9 ps, 3.9%; branch 1 at q = (0, 1/3, 0), ×2, 10 cm⁻¹, 1.8 km/s, 12 ps, 3.8%; branch 2 at q = (1/5, 2/3, 0), ×4, 24 cm⁻¹, 1.9 km/s, 4.4 ps, 2.8%; branch 2 at q = (1/5, 0, 0), ×2, 13 cm⁻¹, 2.1 km/s, 5.2 ps, 2.7%. The modes nearest Γ also stand for the longer waves that the mesh misses, so their shares, and those of the lowest frequencies, depend on the mesh. The four-phonon rates are sampled at random, so the lifetime and share of a mode that is scattered mostly that way can be far off.", "It would be 18% higher without four-phonon scattering, the same with one isotope of each element, and the same by relaxation times. Tunnelling between modes gives 89% of it, or 0.66 W/(m K), which is left out of the shares of the heat above. In grains of 100 nm, whose walls scatter every phonon, it is 0.73 W/(m K), or 99% as much. That includes 0.66 W/(m K) of tunnelling, which was calculated again with the walls' scattering added to the modes' widths. Of the heat in those grains, tunnelling aside, half is carried below 22 cm⁻¹ and nine tenths below 91, and the lowest three branches carry 81%. With tunnelling, the conductivity within such a grain is 0.80 W/(m K) along a, 0.67 along b and 0.72 along c. Tunnelling isn't calculated again for the mean values without four-phonon scattering and with one isotope of each element, but is held at 0.66 W/(m K).", "By the fitted force constants, the lowest optical mode at Γ is 37 cm⁻¹, with 68% of its kinetic energy on O (18% on O1 and 17% on O4) and 17% on N; and the lowest mode of the waves that double the cell, at the zone-boundary point q = (0, 1, 0), is 28 cm⁻¹, moving the atoms mostly along c, with 51% of its kinetic energy on O, 21% on La, 14% on K and 13% on N. Under 40 cm⁻¹ the fit can be off by tens of cm⁻¹, and can hide a weak instability. A mode can be low because its atoms are heavy, so these shares needn't show which atom is held most loosely.", "At 300 K its phonons are strongly damped. Heat then also shifts their frequencies, which is left out, and can change the value by a third or more. The widths and the four-phonon share may be too high, and the conductivity too low, since the crystal has stiff bonds, with phonons up to 3598 cm⁻¹, and where such bonds swing, as in a molecular ion, this method can overstate four-phonon scattering. Hydrogen's zero-point motion is large, and its effect on the force constants is left out. In our test, r²SCAN gave LiH 1.5 times its measured conductivity, and NaH 3 times a pressed pellet's.", "A separate calculation of its harmonic spectrum, by frozen waves, found no imaginary mode at its own wavevectors."]}, "run_times": {"this_property": ["Drawing of randomly displaced supercells: 12 s on 4 vCPUs (AMD EPYC).", "r²SCAN single point, 74 runs: from 6 s (174 atoms, 1 k-point) to 85 s (290 atoms, 2 k-points) on 16 vCPUs, summing to 38 min.", "r²SCAN DFPT permittivity and Born charges with their ground state (58 atoms, 16 k-points, further k-points of its own for the field's response): 43 s on 16 vCPUs (Intel Xeon).", "phono3py and FourPhonon, phonon Boltzmann transport with three-phonon scattering and randomly sampled four-phonon processes, after a fit of force constants to given forces (58 atoms, 180 three-phonon q-points): 46 min on 32 vCPUs (AMD EPYC).", "Together these used 35 vCPU-hours."]}}